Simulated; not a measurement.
{"material": "amorphous Ti₀.₈Si₀.₂O₁.₇₁N₀.₁₉ on 4H-SiC", "family": "amorphous insulators on GaN and silicon carbide", "design": {"channel": "4H-SiC", "host": "Ti", "guest": "Si", "share": 0.2, "nitrogen": 0.1}, "what": "one periodic stack of amorphous Ti₀.₈Si₀.₂O₁.₇₁N₀.₁₉ and 4H-SiC(0001), with two interfaces", "formula": "Ti28C120H24N8O70Si127", "method": "Quenched from the melt with the learned potential PET-MAD, and partly relaxed in r²SCAN with the channel's inner planes held. The barriers use this stack's line-up, HSE06 edges for the channel, and dielectric-dependent PBE0 edges for the vibrating glass. The channel is two mirrored halves, whose backs are capped with hydrogen and face each other across a gap.", "check_against_measurements": {"summary": "Barriers for holes were compared with 18 photoemission values from three groups, mostly of simple oxides on GaN. A change of insulator within one group's values was 0.63 eV off, against 1.03 eV for predicting no change, but among the metal oxides alone it was hardly better than predicting no change. Barriers for electrons failed the same check (1.6 eV off, no better than no change), and oxynitrides, the interface's own dipole and the other properties are unchecked.", "properties": {"barrier for holes": {"bar": "missed, with an error in a change of 0.63 eV, where 0.5 was allowed and predicting no change gives 1.03", "least_change_taken_as_resolved": "0.65 eV"}}, "failed": {"barrier for electrons": "an error in a change of 1.63 eV, against a bar of 0.50 and 1.60 for predicting no change"}}, "known_limit": "Against 12 measured cases on GaN and SiC, ten of this method's conduction edges were within about 0.8 eV, as often high as low. MgO's was about 3 eV too low, and that of an oxide of Al and Ti 1.5 eV too high. So a change in the barrier for electrons between insulators was no better than predicting none.", "caveats": ["By our own rule, a cell is partly crystallised if its cations' strongest Bragg peak is over half a perfect crystal's. Glassy ones have 0.15 to 0.4 of it, and some lie between.", "The hybrid's gaps of these glasses can miss those of real films by about 2 eV either way. Silica's is 9.9 eV against a measured 8.9 (Afanas'ev and Stesmans, 2000), and MgO's barriers on GaN are 2.3 eV for holes and 0.1 for electrons, against a measured 1.2 and 2.8 (Supardan and colleagues, 2019)."], "quench_ps": 13.8, "partly_crystallised": false, "strongest_bragg_peak_of_the_cations": 0.218, "barriers_ev": {"electrons": -0.476, "holes": 2.003}, "r2scan_gap_at_one_k_point_ev": 0.895, "largest_force_left_ev_angstrom": 0.105, "structure_from_learned_potential": {"lattice_angstrom": [[9.228, 5.328, 0.0], [-9.228, 5.328, 0.0], [0.0, 0.0, 45.012]], "sites_fractional": [["Si", 0.9983, 0.505, 0.6084], ["Si", 0.1641, 0.8334, 0.6091], ["Si", 0.9998, 0.0015, 0.6089], ["Si", 0.1653, 0.3359, 0.6084], ["Si", 0.3278, 0.6686, 0.6089], ["Si", 0.3316, 0.1725, 0.6091], ["Si", 0.4978, 0.5018, 0.6076], ["Si", 0.6647, 0.8335, 0.6079], ["Si", 0.4978, 0.009, 0.6089], ["Si", 0.6662, 0.3375, 0.6069], ["Si", 0.8318, 0.6678, 0.6075], ["Si", 0.8239, 0.1617, 0.6099], ["C", 0.1643, 0.6686, 0.5938], ["C", 0.3289, 0.0029, 0.5955], ["C", 0.1645, 0.169, 0.5946], ["C", 0.3311, 0.5034, 0.5945], ["C", 0.4972, 0.8373, 0.5961], ["C", 0.4987, 0.3354, 0.5941], ["C", 0.6645, 0.6676, 0.5944], ["C", 0.8324, 0.0011, 0.595], ["C", 0.6656, 0.1698, 0.594], ["C", 0.8326, 0.502, 0.5936], ["C", 0.9991, 0.8352, 0.5949], ["C", 0.9947, 0.3325, 0.5969], ["Si", 0.1663, 0.667, 0.5526], ["Si", 0.3323, 0.0004, 0.5533], ["Si", 0.1663, 0.1669, 0.5529], ["Si", 0.3328, 0.5007, 0.5528], ["Si", 0.4992, 0.834, 0.5534], ["Si", 0.4996, 0.3334, 0.5526], ["Si", 0.6663, 0.6667, 0.5526], ["Si", 0.8334, 0.0005, 0.553], ["Si", 0.6667, 0.1671, 0.5526], ["Si", 0.8334, 0.5003, 0.5523], ["Si", 0.0002, 0.8338, 0.553], ["Si", 0.9987, 0.3328, 0.5536], ["C", 0.1667, 0.5, 0.539], ["C", 0.3333, 0.8333, 0.539], ["C", 0.1667, 1.0, 0.539], ["C", 0.3333, 0.3333, 0.539], ["C", 0.5, 0.6667, 0.539], ["C", 0.5, 0.1667, 0.539], ["C", 0.6667, 0.5, 0.539], ["C", 0.8333, 0.8333, 0.539], ["C", 0.6667, 1.0, 0.539], ["C", 0.8333, 0.3333, 0.539], ["C", 0.0, 0.6667, 0.539], ["C", 0.0, 0.1667, 0.539], ["Si", 0.1667, 0.5, 0.497], ["Si", 0.3333, 0.8333, 0.497], ["Si", 0.1667, 1.0, 0.497], ["Si", 0.3333, 0.3333, 0.497], ["Si", 0.5, 0.6667, 0.497], ["Si", 0.5, 0.1667, 0.497], ["Si", 0.6667, 0.5, 0.497], ["Si", 0.8333, 0.8333, 0.497], ["Si", 0.6667, 1.0, 0.497], ["Si", 0.8333, 0.3333, 0.497], ["Si", 0.0, 0.6667, 0.497], ["Si", 0.0, 0.1667, 0.497], ["C", 0.1667, 0.6667, 0.4829], ["C", 0.3333, 0.0, 0.4829], ["C", 0.1667, 0.1667, 0.4829], ["C", 0.3333, 0.5, 0.4829], ["C", 0.5, 0.8333, 0.4829], ["C", 0.5, 0.3333, 0.4829], ["C", 0.6667, 0.6667, 0.4829], ["C", 0.8333, 0.0, 0.4829], ["C", 0.6667, 0.1667, 0.4829], ["C", 0.8333, 0.5, 0.4829], ["C", 0.0, 0.8333, 0.4829], ["C", 0.0, 0.3333, 0.4829], ["Si", 0.1667, 0.6667, 0.441], ["Si", 0.3333, 0.0, 0.441], ["Si", 0.1667, 0.1667, 0.441], ["Si", 0.3333, 0.5, 0.441], ["Si", 0.5, 0.8333, 0.441], ["Si", 0.5, 0.3333, 0.441], ["Si", 0.6667, 0.6667, 0.441], ["Si", 0.8333, 0.0, 0.441], ["Si", 0.6667, 0.1667, 0.441], ["Si", 0.8333, 0.5, 0.441], ["Si", 0.0, 0.8333, 0.441], ["Si", 0.0, 0.3333, 0.441], ["C", 1.0, 0.5, 0.4271], ["C", 0.1667, 0.8333, 0.4271], ["C", 0.0, 0.0, 0.4271], ["C", 0.1667, 0.3333, 0.4271], ["C", 0.3333, 0.6667, 0.4271], ["C", 0.3333, 0.1667, 0.4271], ["C", 0.5, 0.5, 0.4271], ["C", 0.6667, 0.8333, 0.4271], ["C", 0.5, 1.0, 0.4271], ["C", 0.6667, 0.3333, 0.4271], ["C", 0.8333, 0.6667, 0.4271], ["C", 0.8333, 0.1667, 0.4271], ["Si", 1.0, 0.5, 0.3851], ["Si", 0.1667, 0.8333, 0.3851], ["Si", 0.0, 0.0, 0.3851], ["Si", 0.1667, 0.3333, 0.3851], ["Si", 0.3333, 0.6667, 0.3851], ["Si", 0.3333, 0.1667, 0.3851], ["Si", 0.5, 0.5, 0.3851], ["Si", 0.6667, 0.8333, 0.3851], ["Si", 0.5, 1.0, 0.3851], ["Si", 0.6667, 0.3333, 0.3851], ["Si", 0.8333, 0.6667, 0.3851], ["Si", 0.8333, 0.1667, 0.3851], ["C", 0.1667, 0.6667, 0.3711], ["C", 0.3333, 0.0, 0.3711], ["C", 0.1667, 0.1667, 0.3711], ["C", 0.3333, 0.5, 0.3711], ["C", 0.5, 0.8333, 0.3711], ["C", 0.5, 0.3333, 0.3711], ["C", 0.6667, 0.6667, 0.3711], ["C", 0.8333, 0.0, 0.3711], ["C", 0.6667, 0.1667, 0.3711], ["C", 0.8333, 0.5, 0.3711], ["C", 0.0, 0.8333, 0.3711], ["C", 0.0, 0.3333, 0.3711], ["H", 0.1667, 0.6667, 0.3473], ["H", 0.3333, 0.0, 0.3473], ["H", 0.1667, 0.1667, 0.3473], ["H", 0.3333, 0.5, 0.3473], ["H", 0.5, 0.8333, 0.3473], ["H", 0.5, 0.3333, 0.3473], ["H", 0.6667, 0.6667, 0.3473], ["H", 0.8333, 0.0, 0.3473], ["H", 0.6667, 0.1667, 0.3473], ["H", 0.8333, 0.5, 0.3473], ["H", 0.0, 0.8333, 0.3473], ["H", 0.0, 0.3333, 0.3473], ["Si", 0.0037, 0.5072, 0.9978], ["Si", 0.1623, 0.8333, 0.9992], ["Si", 0.9984, 0.0019, 0.0001], ["Si", 0.1658, 0.3383, 0.9995], ["Si", 0.3287, 0.6679, 0.9999], ["Si", 0.3368, 0.1687, 0.0025], ["Si", 0.4985, 0.5064, 0.9984], ["Si", 0.6687, 0.8394, 0.0006], ["Si", 0.4988, 0.0026, 1.0], ["Si", 0.6639, 0.3333, 0.999], ["Si", 0.8344, 0.6738, 0.9978], ["Si", 0.833, 0.1701, 0.001], ["C", 0.1651, 0.6701, 0.0145], ["C", 0.3316, 0.9998, 0.0143], ["C", 0.1689, 0.1707, 0.0134], ["C", 0.3329, 0.5028, 0.0139], ["C", 0.4987, 0.8358, 0.013], ["C", 0.5011, 0.3391, 0.0137], ["C", 0.6667, 0.6695, 0.0131], ["C", 0.8343, 0.0044, 0.015], ["C", 0.6649, 0.1689, 0.0143], ["C", 0.8324, 0.5028, 0.0112], ["C", 0.9983, 0.8354, 0.0142], ["C", 0.0003, 0.3389, 0.0136], ["Si", 0.166, 0.6669, 0.0558], ["Si", 0.3326, 0.9993, 0.0561], ["Si", 0.1669, 0.1674, 0.0558], ["Si", 0.3333, 0.5003, 0.0557], ["Si", 0.4996, 0.8338, 0.0555], ["Si", 0.5005, 0.335, 0.0559], ["Si", 0.6669, 0.6669, 0.0554], ["Si", 0.8336, 0.0005, 0.0562], ["Si", 0.6663, 0.1671, 0.056], ["Si", 0.8334, 0.5006, 0.0547], ["Si", 0.9994, 0.8333, 0.0557], ["Si", 0.0005, 0.335, 0.0556], ["C", 0.1667, 0.5, 0.0698], ["C", 0.3333, 0.8333, 0.0698], ["C", 0.1667, 1.0, 0.0698], ["C", 0.3333, 0.3333, 0.0698], ["C", 0.5, 0.6667, 0.0698], ["C", 0.5, 0.1667, 0.0698], ["C", 0.6667, 0.5, 0.0698], ["C", 0.8333, 0.8333, 0.0698], ["C", 0.6667, 1.0, 0.0698], ["C", 0.8333, 0.3333, 0.0698], ["C", 0.0, 0.6667, 0.0698], ["C", 0.0, 0.1667, 0.0698], ["Si", 0.1667, 0.5, 0.1119], ["Si", 0.3333, 0.8333, 0.1119], ["Si", 0.1667, 1.0, 0.1119], ["Si", 0.3333, 0.3333, 0.1119], ["Si", 0.5, 0.6667, 0.1119], ["Si", 0.5, 0.1667, 0.1119], ["Si", 0.6667, 0.5, 0.1119], ["Si", 0.8333, 0.8333, 0.1119], ["Si", 0.6667, 1.0, 0.1119], ["Si", 0.8333, 0.3333, 0.1119], ["Si", 0.0, 0.6667, 0.1119], ["Si", 0.0, 0.1667, 0.1119], ["C", 0.1667, 0.6667, 0.1259], ["C", 0.3333, 0.0, 0.1259], ["C", 0.1667, 0.1667, 0.1259], ["C", 0.3333, 0.5, 0.1259], ["C", 0.5, 0.8333, 0.1259], ["C", 0.5, 0.3333, 0.1259], ["C", 0.6667, 0.6667, 0.1259], ["C", 0.8333, 0.0, 0.1259], ["C", 0.6667, 0.1667, 0.1259], ["C", 0.8333, 0.5, 0.1259], ["C", 0.0, 0.8333, 0.1259], ["C", 0.0, 0.3333, 0.1259], ["Si", 0.1667, 0.6667, 0.1678], ["Si", 0.3333, 0.0, 0.1678], ["Si", 0.1667, 0.1667, 0.1678], ["Si", 0.3333, 0.5, 0.1678], ["Si", 0.5, 0.8333, 0.1678], ["Si", 0.5, 0.3333, 0.1678], ["Si", 0.6667, 0.6667, 0.1678], ["Si", 0.8333, 0.0, 0.1678], ["Si", 0.6667, 0.1667, 0.1678], ["Si", 0.8333, 0.5, 0.1678], ["Si", 0.0, 0.8333, 0.1678], ["Si", 0.0, 0.3333, 0.1678], ["C", 1.0, 0.5, 0.1817], ["C", 0.1667, 0.8333, 0.1817], ["C", 0.0, 0.0, 0.1817], ["C", 0.1667, 0.3333, 0.1817], ["C", 0.3333, 0.6667, 0.1817], ["C", 0.3333, 0.1667, 0.1817], ["C", 0.5, 0.5, 0.1817], ["C", 0.6667, 0.8333, 0.1817], ["C", 0.5, 1.0, 0.1817], ["C", 0.6667, 0.3333, 0.1817], ["C", 0.8333, 0.6667, 0.1817], ["C", 0.8333, 0.1667, 0.1817], ["Si", 1.0, 0.5, 0.2238], ["Si", 0.1667, 0.8333, 0.2238], ["Si", 0.0, 0.0, 0.2238], ["Si", 0.1667, 0.3333, 0.2238], ["Si", 0.3333, 0.6667, 0.2238], ["Si", 0.3333, 0.1667, 0.2238], ["Si", 0.5, 0.5, 0.2238], ["Si", 0.6667, 0.8333, 0.2238], ["Si", 0.5, 1.0, 0.2238], ["Si", 0.6667, 0.3333, 0.2238], ["Si", 0.8333, 0.6667, 0.2238], ["Si", 0.8333, 0.1667, 0.2238], ["C", 0.1667, 0.6667, 0.2378], ["C", 0.3333, 0.0, 0.2378], ["C", 0.1667, 0.1667, 0.2378], ["C", 0.3333, 0.5, 0.2378], ["C", 0.5, 0.8333, 0.2378], ["C", 0.5, 0.3333, 0.2378], ["C", 0.6667, 0.6667, 0.2378], ["C", 0.8333, 0.0, 0.2378], ["C", 0.6667, 0.1667, 0.2378], ["C", 0.8333, 0.5, 0.2378], ["C", 0.0, 0.8333, 0.2378], ["C", 0.0, 0.3333, 0.2378], ["H", 0.1667, 0.6667, 0.2615], ["H", 0.3333, 0.0, 0.2615], ["H", 0.1667, 0.1667, 0.2615], ["H", 0.3333, 0.5, 0.2615], ["H", 0.5, 0.8333, 0.2615], ["H", 0.5, 0.3333, 0.2615], ["H", 0.6667, 0.6667, 0.2615], ["H", 0.8333, 0.0, 0.2615], ["H", 0.6667, 0.1667, 0.2615], ["H", 0.8333, 0.5, 0.2615], ["H", 0.0, 0.8333, 0.2615], ["H", 0.0, 0.3333, 0.2615], ["O", 0.7868, 0.1301, 0.6462], ["N", 0.9736, 0.8737, 0.7111], ["O", 0.3864, 0.4839, 0.7003], ["O", 0.181, 0.3423, 0.6449], ["O", 0.4823, 0.415, 0.9081], ["N", 0.8621, 0.006, 0.9111], ["Ti", 0.7261, 0.967, 0.6733], ["Ti", 0.5111, 0.2959, 0.8858], ["O", 0.6823, 0.7967, 0.7034], ["Ti", 0.0483, 0.0332, 0.6852], ["O", 0.1294, 0.8946, 0.7597], ["N", 0.0055, 0.0114, 0.9624], ["Ti", 0.7985, 0.8369, 0.9364], ["O", 0.5708, 0.2937, 0.7859], ["N", 0.1632, 0.334, 0.9607], ["N", 0.8918, 0.0537, 0.6972], ["O", 0.1794, 0.0593, 0.8053], ["Ti", 0.0133, 0.702, 0.9336], ["O", 0.8326, 0.263, 0.8521], ["Ti", 0.2159, 0.4309, 0.7899], ["O", 0.3325, 0.1985, 0.645], ["O", 0.6018, 0.6514, 0.7532], ["O", 0.1331, 0.5122, 0.6986], ["Si", 0.4918, 0.5498, 0.9267], ["O", 0.9726, 0.8374, 0.9114], ["Ti", 0.181, 0.7118, 0.8685], ["O", 0.3112, 0.6502, 0.9644], ["O", 0.6492, 0.5493, 0.8051], ["O", 0.6684, 0.8328, 0.644], ["O", 0.8465, 0.6934, 0.9612], ["Si", 0.836, 0.905, 0.7213], ["O", 0.7465, 0.3782, 0.7433], ["O", 0.5257, 0.211, 0.6995], ["O", 0.1002, 0.1477, 0.7565], ["O", 0.6916, 0.3836, 0.8743], ["O", 0.0154, 0.0022, 0.8616], ["N", 0.0278, 0.2972, 0.7998], ["O", 0.4514, 0.7926, 0.7413], ["O", 0.2467, 0.4563, 0.7489], ["O", 0.8094, 0.9326, 0.756], ["Ti", 0.7028, 0.7428, 0.7879], ["Si", 0.4032, 0.7623, 0.8185], ["O", 0.4964, 0.5125, 0.9622], ["O", 0.6324, 0.3066, 0.9626], ["O", 0.3294, 0.16, 0.7516], ["Ti", 0.182, 0.498, 0.9393], ["O", 0.8292, 0.6556, 0.6433], ["Si", 0.4949, 0.1601, 0.9486], ["O", 0.8454, 0.6597, 0.7602], ["O", 0.8907, 0.5403, 0.9127], ["O", 0.3493, 0.1651, 0.9645], ["O", 0.4928, 0.0204, 0.9635], ["O", 0.0015, 0.5269, 0.6447], ["Ti", 0.4889, 0.3628, 0.813], ["Ti", 0.5746, 0.5902, 0.7156], ["O", 0.484, 0.4916, 0.6437], ["Ti", 0.8832, 0.1835, 0.9272], ["Ti", 0.558, 0.934, 0.7765], ["O", 0.3643, 0.7634, 0.8528], ["Ti", 0.1614, 0.671, 0.668], ["O", 0.3424, 0.5446, 0.9165], ["O", 0.7307, 0.1013, 0.7815], ["O", 0.0473, 0.5213, 0.8594], ["O", 0.4939, 0.3921, 0.7354], ["O", 0.1478, 0.823, 0.9634], ["O", 0.5051, 0.0484, 0.6441], ["Si", 0.1792, 0.0581, 0.7697], ["O", 0.1127, 0.807, 0.8458], ["Ti", 0.9558, 0.3864, 0.829], ["O", 0.4676, 0.1499, 0.9138], ["Ti", 0.0436, 0.9182, 0.8303], ["O", 0.1607, 0.1298, 0.9092], ["N", 0.0741, 0.5998, 0.7459], ["O", 0.1643, 0.819, 0.6455], ["O", 0.0067, 0.0015, 0.6451], ["O", 0.9772, 0.6305, 0.6961], ["Ti", 0.8165, 0.527, 0.6716], ["O", 0.879, 0.4706, 0.804], ["O", 0.0225, 0.5244, 0.9616], ["O", 0.5844, 0.9912, 0.6936], ["O", 0.6842, 0.8506, 0.9649], ["O", 0.2719, 0.6059, 0.8058], ["Ti", 0.2933, 0.3117, 0.7337], ["O", 0.4942, 0.0393, 0.743], ["Ti", 0.0062, 0.7404, 0.7375], ["Ti", 0.9169, 0.1591, 0.7695], ["O", 0.4069, 0.9002, 0.8001], ["O", 0.6404, 0.6924, 0.917], ["O", 0.2188, 0.2093, 0.6984], ["O", 0.7497, 0.2134, 0.9102], ["O", 0.6893, 0.5396, 0.6951], ["Ti", 0.7574, 0.479, 0.7801], ["O", 0.3426, 0.3673, 0.7945], ["O", 0.8279, 0.172, 0.9653], ["O", 0.9358, 0.2731, 0.7384], ["O", 0.8132, 0.3462, 0.688], ["N", 0.5658, 0.7901, 0.8027], ["Ti", 0.5408, 0.2431, 0.7415], ["O", 0.4282, 0.279, 0.848], ["O", 0.0204, 0.3669, 0.9116], ["O", 0.3021, 0.6649, 0.6451], ["O", 0.1673, 0.7221, 0.9077], ["Si", 0.4526, 0.9122, 0.7181], ["Ti", 0.1712, 0.1618, 0.9489], ["Ti", 0.2392, 0.621, 0.7307], ["O", 0.8763, 0.8384, 0.8091], ["Ti", 0.3315, 0.3531, 0.6654], ["O", 0.6748, 0.3469, 0.6437], ["Ti", 0.6282, 0.1899, 0.6713], ["Ti", 0.9376, 0.4264, 0.7207], ["O", 0.2947, 0.8034, 0.7027], ["Ti", 0.8578, 0.3844, 0.8905], ["Si", 0.0057, 0.9955, 0.8976]]}, "structure_after_r2scan": {"lattice_angstrom": [[9.228, 5.328, 0.0], [-9.228, 5.328, 0.0], [0.0, 0.0, 45.012]], "sites_fractional": [["Si", 0.999, 0.5013, 0.6083], ["Si", 0.1651, 0.8302, 0.6094], ["Si", 0.9997, 0.9974, 0.609], ["Si", 0.1657, 0.3322, 0.6087], ["Si", 0.3288, 0.6647, 0.6088], ["Si", 0.332, 0.1687, 0.6092], ["Si", 0.4979, 0.4982, 0.6081], ["Si", 0.6649, 0.8293, 0.6081], ["Si", 0.4981, 0.0043, 0.609], ["Si", 0.6668, 0.3338, 0.6072], ["Si", 0.8317, 0.6635, 0.6083], ["Si", 0.8248, 0.1578, 0.6101], ["C", 0.1651, 0.6658, 0.594], ["C", 0.3296, 0.9997, 0.5958], ["C", 0.1644, 0.1655, 0.5949], ["C", 0.3314, 0.4999, 0.5947], ["C", 0.4978, 0.8338, 0.5962], ["C", 0.4994, 0.3324, 0.5945], ["C", 0.6649, 0.6639, 0.5947], ["C", 0.8325, 0.9976, 0.5952], ["C", 0.666, 0.1664, 0.5943], ["C", 0.8328, 0.4988, 0.5939], ["C", 0.9993, 0.8314, 0.5954], ["C", 0.9953, 0.3294, 0.5971], ["Si", 0.1663, 0.6666, 0.5526], ["Si", 0.3323, 0.9999, 0.5533], ["Si", 0.1663, 0.1663, 0.553], ["Si", 0.3329, 0.5001, 0.5529], ["Si", 0.4993, 0.8334, 0.5534], ["Si", 0.4997, 0.333, 0.5527], ["Si", 0.6663, 0.6659, 0.5528], ["Si", 0.8335, 0.9999, 0.5531], ["Si", 0.6669, 0.1666, 0.5527], ["Si", 0.8334, 0.4998, 0.5525], ["Si", 0.0001, 0.8329, 0.5532], ["Si", 0.9987, 0.3321, 0.5536], ["C", 0.1667, 0.5, 0.539], ["C", 0.3333, 0.8333, 0.539], ["C", 0.1667, 1.0, 0.539], ["C", 0.3333, 0.3333, 0.539], ["C", 0.5, 0.6667, 0.539], ["C", 0.5, 0.1667, 0.539], ["C", 0.6667, 0.5, 0.539], ["C", 0.8333, 0.8333, 0.539], ["C", 0.6667, 1.0, 0.539], ["C", 0.8333, 0.3333, 0.539], ["C", 0.0, 0.6667, 0.539], ["C", 0.0, 0.1667, 0.539], ["Si", 0.1667, 0.5, 0.497], ["Si", 0.3333, 0.8333, 0.497], ["Si", 0.1667, 1.0, 0.497], ["Si", 0.3333, 0.3333, 0.497], ["Si", 0.5, 0.6667, 0.497], ["Si", 0.5, 0.1667, 0.497], ["Si", 0.6667, 0.5, 0.497], ["Si", 0.8333, 0.8333, 0.497], ["Si", 0.6667, 1.0, 0.497], ["Si", 0.8333, 0.3333, 0.497], ["Si", 0.0, 0.6667, 0.497], ["Si", 0.0, 0.1667, 0.497], ["C", 0.1667, 0.6667, 0.4829], ["C", 0.3333, 0.0, 0.4829], ["C", 0.1667, 0.1667, 0.4829], ["C", 0.3333, 0.5, 0.4829], ["C", 0.5, 0.8333, 0.4829], ["C", 0.5, 0.3333, 0.4829], ["C", 0.6667, 0.6667, 0.4829], ["C", 0.8333, 0.0, 0.4829], ["C", 0.6667, 0.1667, 0.4829], ["C", 0.8333, 0.5, 0.4829], ["C", 0.0, 0.8333, 0.4829], ["C", 0.0, 0.3333, 0.4829], ["Si", 0.1667, 0.6667, 0.441], ["Si", 0.3333, 0.0, 0.441], ["Si", 0.1667, 0.1667, 0.441], ["Si", 0.3333, 0.5, 0.441], ["Si", 0.5, 0.8333, 0.441], ["Si", 0.5, 0.3333, 0.441], ["Si", 0.6667, 0.6667, 0.441], ["Si", 0.8333, 0.0, 0.441], ["Si", 0.6667, 0.1667, 0.441], ["Si", 0.8333, 0.5, 0.441], ["Si", 0.0, 0.8333, 0.441], ["Si", 0.0, 0.3333, 0.441], ["C", 1.0, 0.5, 0.4271], ["C", 0.1667, 0.8333, 0.4271], ["C", 0.0, 0.0, 0.4271], ["C", 0.1667, 0.3333, 0.4271], ["C", 0.3333, 0.6667, 0.4271], ["C", 0.3333, 0.1667, 0.4271], ["C", 0.5, 0.5, 0.4271], ["C", 0.6667, 0.8333, 0.4271], ["C", 0.5, 1.0, 0.4271], ["C", 0.6667, 0.3333, 0.4271], ["C", 0.8333, 0.6667, 0.4271], ["C", 0.8333, 0.1667, 0.4271], ["Si", 1.0, 0.5, 0.3851], ["Si", 0.1667, 0.8333, 0.3851], ["Si", 0.0, 0.0, 0.3851], ["Si", 0.1667, 0.3333, 0.3851], ["Si", 0.3333, 0.6667, 0.3851], ["Si", 0.3333, 0.1667, 0.3851], ["Si", 0.5, 0.5, 0.3851], ["Si", 0.6667, 0.8333, 0.3851], ["Si", 0.5, 1.0, 0.3851], ["Si", 0.6667, 0.3333, 0.3851], ["Si", 0.8333, 0.6667, 0.3851], ["Si", 0.8333, 0.1667, 0.3851], ["C", 0.1667, 0.6667, 0.3711], ["C", 0.3333, 0.0, 0.3711], ["C", 0.1667, 0.1667, 0.3711], ["C", 0.3333, 0.5, 0.3711], ["C", 0.5, 0.8333, 0.3711], ["C", 0.5, 0.3333, 0.3711], ["C", 0.6667, 0.6667, 0.3711], ["C", 0.8333, 0.0, 0.3711], ["C", 0.6667, 0.1667, 0.3711], ["C", 0.8333, 0.5, 0.3711], ["C", 0.0, 0.8333, 0.3711], ["C", 0.0, 0.3333, 0.3711], ["H", 0.1667, 0.6667, 0.3473], ["H", 0.3333, 0.0, 0.3473], ["H", 0.1667, 0.1667, 0.3473], ["H", 0.3333, 0.5, 0.3473], ["H", 0.5, 0.8333, 0.3473], ["H", 0.5, 0.3333, 0.3473], ["H", 0.6667, 0.6667, 0.3473], ["H", 0.8333, 0.0, 0.3473], ["H", 0.6667, 0.1667, 0.3473], ["H", 0.8333, 0.5, 0.3473], ["H", 0.0, 0.8333, 0.3473], ["H", 0.0, 0.3333, 0.3473], ["Si", 0.0055, 0.5045, 0.9982], ["Si", 0.1647, 0.831, 0.9998], ["Si", 0.0004, 0.9998, 0.0004], ["Si", 0.1685, 0.3359, 0.0002], ["Si", 0.3307, 0.6647, 0.0003], ["Si", 0.3382, 0.1663, 0.0027], ["Si", 0.5005, 0.5032, 0.9989], ["Si", 0.6711, 0.8367, 0.0005], ["Si", 0.5004, 0.0002, 0.0004], ["Si", 0.6649, 0.3305, 0.9993], ["Si", 0.8367, 0.6706, 0.9983], ["Si", 0.8346, 0.1675, 0.0009], ["C", 0.1672, 0.6679, 0.0146], ["C", 0.333, 0.9978, 0.0145], ["C", 0.1704, 0.1683, 0.0137], ["C", 0.3353, 0.5008, 0.0143], ["C", 0.5007, 0.8334, 0.0128], ["C", 0.5023, 0.3367, 0.0138], ["C", 0.6685, 0.6672, 0.0131], ["C", 0.8355, 0.0022, 0.0149], ["C", 0.6671, 0.1669, 0.0143], ["C", 0.8339, 0.5, 0.0112], ["C", 0.0001, 0.8333, 0.0143], ["C", 0.0017, 0.3363, 0.0136], ["Si", 0.1664, 0.6666, 0.0559], ["Si", 0.3327, 0.9988, 0.0562], ["Si", 0.1673, 0.1669, 0.056], ["Si", 0.3336, 0.4999, 0.0558], ["Si", 0.5, 0.8333, 0.0555], ["Si", 0.5006, 0.3345, 0.0559], ["Si", 0.6672, 0.6665, 0.0554], ["Si", 0.8337, 0.0001, 0.0562], ["Si", 0.6668, 0.1667, 0.0559], ["Si", 0.8335, 0.4999, 0.0548], ["Si", 0.9996, 0.8329, 0.0558], ["Si", 0.0005, 0.3345, 0.0556], ["C", 0.1667, 0.5, 0.0698], ["C", 0.3333, 0.8333, 0.0698], ["C", 0.1667, 1.0, 0.0698], ["C", 0.3333, 0.3333, 0.0698], ["C", 0.5, 0.6667, 0.0698], ["C", 0.5, 0.1667, 0.0698], ["C", 0.6667, 0.5, 0.0698], ["C", 0.8333, 0.8333, 0.0698], ["C", 0.6667, 1.0, 0.0698], ["C", 0.8333, 0.3333, 0.0698], ["C", 0.0, 0.6667, 0.0698], ["C", 0.0, 0.1667, 0.0698], ["Si", 0.1667, 0.5, 0.1119], ["Si", 0.3333, 0.8333, 0.1119], ["Si", 0.1667, 1.0, 0.1119], ["Si", 0.3333, 0.3333, 0.1119], ["Si", 0.5, 0.6667, 0.1119], ["Si", 0.5, 0.1667, 0.1119], ["Si", 0.6667, 0.5, 0.1119], ["Si", 0.8333, 0.8333, 0.1119], ["Si", 0.6667, 1.0, 0.1119], ["Si", 0.8333, 0.3333, 0.1119], ["Si", 0.0, 0.6667, 0.1119], ["Si", 0.0, 0.1667, 0.1119], ["C", 0.1667, 0.6667, 0.1259], ["C", 0.3333, 0.0, 0.1259], ["C", 0.1667, 0.1667, 0.1259], ["C", 0.3333, 0.5, 0.1259], ["C", 0.5, 0.8333, 0.1259], ["C", 0.5, 0.3333, 0.1259], ["C", 0.6667, 0.6667, 0.1259], ["C", 0.8333, 0.0, 0.1259], ["C", 0.6667, 0.1667, 0.1259], ["C", 0.8333, 0.5, 0.1259], ["C", 0.0, 0.8333, 0.1259], ["C", 0.0, 0.3333, 0.1259], ["Si", 0.1667, 0.6667, 0.1678], ["Si", 0.3333, 0.0, 0.1678], ["Si", 0.1667, 0.1667, 0.1678], ["Si", 0.3333, 0.5, 0.1678], ["Si", 0.5, 0.8333, 0.1678], ["Si", 0.5, 0.3333, 0.1678], ["Si", 0.6667, 0.6667, 0.1678], ["Si", 0.8333, 0.0, 0.1678], ["Si", 0.6667, 0.1667, 0.1678], ["Si", 0.8333, 0.5, 0.1678], ["Si", 0.0, 0.8333, 0.1678], ["Si", 0.0, 0.3333, 0.1678], ["C", 1.0, 0.5, 0.1817], ["C", 0.1667, 0.8333, 0.1817], ["C", 0.0, 0.0, 0.1817], ["C", 0.1667, 0.3333, 0.1817], ["C", 0.3333, 0.6667, 0.1817], ["C", 0.3333, 0.1667, 0.1817], ["C", 0.5, 0.5, 0.1817], ["C", 0.6667, 0.8333, 0.1817], ["C", 0.5, 1.0, 0.1817], ["C", 0.6667, 0.3333, 0.1817], ["C", 0.8333, 0.6667, 0.1817], ["C", 0.8333, 0.1667, 0.1817], ["Si", 1.0, 0.5, 0.2238], ["Si", 0.1667, 0.8333, 0.2238], ["Si", 0.0, 0.0, 0.2238], ["Si", 0.1667, 0.3333, 0.2238], ["Si", 0.3333, 0.6667, 0.2238], ["Si", 0.3333, 0.1667, 0.2238], ["Si", 0.5, 0.5, 0.2238], ["Si", 0.6667, 0.8333, 0.2238], ["Si", 0.5, 1.0, 0.2238], ["Si", 0.6667, 0.3333, 0.2238], ["Si", 0.8333, 0.6667, 0.2238], ["Si", 0.8333, 0.1667, 0.2238], ["C", 0.1667, 0.6667, 0.2378], ["C", 0.3333, 0.0, 0.2378], ["C", 0.1667, 0.1667, 0.2378], ["C", 0.3333, 0.5, 0.2378], ["C", 0.5, 0.8333, 0.2378], ["C", 0.5, 0.3333, 0.2378], ["C", 0.6667, 0.6667, 0.2378], ["C", 0.8333, 0.0, 0.2378], ["C", 0.6667, 0.1667, 0.2378], ["C", 0.8333, 0.5, 0.2378], ["C", 0.0, 0.8333, 0.2378], ["C", 0.0, 0.3333, 0.2378], ["H", 0.1667, 0.6667, 0.2615], ["H", 0.3333, 0.0, 0.2615], ["H", 0.1667, 0.1667, 0.2615], ["H", 0.3333, 0.5, 0.2615], ["H", 0.5, 0.8333, 0.2615], ["H", 0.5, 0.3333, 0.2615], ["H", 0.6667, 0.6667, 0.2615], ["H", 0.8333, 0.0, 0.2615], ["H", 0.6667, 0.1667, 0.2615], ["H", 0.8333, 0.5, 0.2615], ["H", 0.0, 0.8333, 0.2615], ["H", 0.0, 0.3333, 0.2615], ["O", 0.7904, 0.1234, 0.6469], ["N", 0.9855, 0.8581, 0.7116], ["O", 0.3936, 0.4666, 0.7012], ["O", 0.1806, 0.3353, 0.6454], ["O", 0.4901, 0.4047, 0.9086], ["N", 0.8667, 0.9924, 0.9105], ["Ti", 0.7391, 0.9578, 0.673], ["Ti", 0.523, 0.2887, 0.8858], ["O", 0.6926, 0.7788, 0.7037], ["Ti", 0.0563, 0.0178, 0.685], ["O", 0.1399, 0.8712, 0.76], ["N", 0.0096, 0.0073, 0.9626], ["Ti", 0.803, 0.8259, 0.937], ["O", 0.5837, 0.2707, 0.7863], ["N", 0.1717, 0.3325, 0.9616], ["N", 0.9019, 0.0368, 0.6987], ["O", 0.195, 0.0373, 0.8058], ["Ti", 0.0205, 0.6925, 0.9348], ["O", 0.8435, 0.2491, 0.8518], ["Ti", 0.2281, 0.4095, 0.79], ["O", 0.3328, 0.1905, 0.6455], ["O", 0.6139, 0.6286, 0.7534], ["O", 0.1402, 0.493, 0.6974], ["Si", 0.4967, 0.5394, 0.9269], ["O", 0.9821, 0.8283, 0.9122], ["Ti", 0.1959, 0.6943, 0.8699], ["O", 0.3123, 0.6415, 0.9648], ["O", 0.6633, 0.5267, 0.8051], ["O", 0.67, 0.8233, 0.6442], ["O", 0.8516, 0.6869, 0.9615], ["Si", 0.8452, 0.8849, 0.7217], ["O", 0.7555, 0.3536, 0.7435], ["O", 0.534, 0.1905, 0.7], ["O", 0.1115, 0.1261, 0.7577], ["O", 0.7025, 0.3783, 0.8738], ["O", 0.0239, 0.9833, 0.8613], ["N", 0.0389, 0.276, 0.8003], ["O", 0.463, 0.7706, 0.7404], ["O", 0.2548, 0.4337, 0.749], ["O", 0.8187, 0.9085, 0.7566], ["Ti", 0.7186, 0.7188, 0.7881], ["Si", 0.4185, 0.7383, 0.8195], ["O", 0.4997, 0.5057, 0.9625], ["O", 0.6329, 0.3014, 0.9629], ["O", 0.3403, 0.1381, 0.7519], ["Ti", 0.1878, 0.4924, 0.9397], ["O", 0.8301, 0.6472, 0.6442], ["Si", 0.4962, 0.1555, 0.949], ["O", 0.8589, 0.6389, 0.7602], ["O", 0.8987, 0.5297, 0.9129], ["O", 0.3498, 0.1609, 0.9645], ["O", 0.4936, 0.0163, 0.964], ["O", 0.0034, 0.5207, 0.6449], ["Ti", 0.5018, 0.3416, 0.8127], ["Ti", 0.5843, 0.572, 0.7157], ["O", 0.484, 0.4854, 0.6444], ["Ti", 0.8766, 0.1664, 0.9265], ["Ti", 0.5726, 0.9078, 0.7765], ["O", 0.3782, 0.7422, 0.8538], ["Ti", 0.1674, 0.6674, 0.6679], ["O", 0.347, 0.5335, 0.9166], ["O", 0.7427, 0.0776, 0.7819], ["O", 0.0584, 0.5047, 0.8609], ["O", 0.5027, 0.3711, 0.7358], ["O", 0.1511, 0.8183, 0.9637], ["O", 0.5053, 0.0369, 0.6446], ["Si", 0.1905, 0.0349, 0.7701], ["O", 0.128, 0.79, 0.8475], ["Ti", 0.9714, 0.3709, 0.8296], ["O", 0.4723, 0.1428, 0.914], ["Ti", 0.0577, 0.8975, 0.8308], ["O", 0.1631, 0.1213, 0.909], ["N", 0.0876, 0.5781, 0.7457], ["O", 0.1668, 0.8144, 0.6462], ["O", 0.0021, 0.9933, 0.6455], ["O", 0.9887, 0.617, 0.6961], ["Ti", 0.8263, 0.5156, 0.6709], ["O", 0.8933, 0.4529, 0.8042], ["O", 0.0257, 0.5216, 0.9618], ["O", 0.5955, 0.9754, 0.6936], ["O", 0.6903, 0.8451, 0.9647], ["O", 0.2838, 0.5811, 0.8075], ["Ti", 0.3026, 0.2895, 0.7344], ["O", 0.5065, 0.0181, 0.7435], ["Ti", 0.0166, 0.7209, 0.7367], ["Ti", 0.9291, 0.1401, 0.7699], ["O", 0.423, 0.8741, 0.8004], ["O", 0.6459, 0.6817, 0.9174], ["O", 0.2248, 0.1931, 0.6988], ["O", 0.7488, 0.2037, 0.9092], ["O", 0.7031, 0.5224, 0.6968], ["Ti", 0.7708, 0.456, 0.7796], ["O", 0.3532, 0.3439, 0.7942], ["O", 0.8319, 0.1661, 0.9651], ["O", 0.9496, 0.2578, 0.7389], ["O", 0.8203, 0.3321, 0.6877], ["N", 0.5805, 0.7653, 0.8036], ["Ti", 0.5518, 0.222, 0.7414], ["O", 0.4384, 0.2634, 0.8479], ["O", 0.0193, 0.3475, 0.9127], ["O", 0.305, 0.6581, 0.6453], ["O", 0.177, 0.7047, 0.9089], ["Si", 0.4635, 0.8933, 0.718], ["Ti", 0.1732, 0.158, 0.9485], ["Ti", 0.2494, 0.5977, 0.7294], ["O", 0.8914, 0.8123, 0.8094], ["Ti", 0.3313, 0.3447, 0.6653], ["O", 0.6786, 0.3389, 0.6442], ["Ti", 0.6355, 0.1775, 0.6704], ["Ti", 0.9529, 0.4059, 0.719], ["O", 0.3034, 0.7879, 0.7028], ["Ti", 0.8673, 0.3771, 0.8905], ["Si", 0.011, 0.9828, 0.8972]]}, "definitions": "The barrier for holes is the channel's valence edge less the insulator's, and that for electrons is the insulator's conduction edge less the channel's. By our own rule, the glass's valence edge passes over one filled level for every 20 anions, which in oxides usually puts it 0.2 to 0.7 eV under the highest, and with nitrogen can put it further. Its conduction edge passes over up to as many empty levels that are spread over fewer than ten atoms.", "run_times": ["r²SCAN and HSE06 on the channel's crystal (8 atoms): 8 s on 16 vCPUs (Intel Xeon).", "melt, quench and vibrations of the glass with PET-MAD, 6 runs (102 atoms): 1,655 to 2,467 s each on 4 vCPUs (AMD EPYC).", "r²SCAN relaxation of the glass in the DFT code, 6 runs (102 atoms): 143 to 379 s each on 16 vCPUs (AMD EPYC, Intel Xeon).", "levels of the glass in the DFT code, once with HSE06 and twice with dielectric-dependent PBE0, 6 runs (102 atoms): 258 to 703 s each on 16 vCPUs (AMD EPYC, Intel Xeon).", "melt and quench of the insulator on the channel with PET-MAD, 10 runs (281 atoms): 1,160 to 2,213 s each on 16 vCPUs (AMD EPYC).", "r²SCAN relaxation of the stack in the DFT code, 10 runs (377 atoms): 191 to 463 s each on 16 vCPUs (AMD EPYC, Intel Xeon)."]}